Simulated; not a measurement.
{"reaction": "[Ru(HO₂)(H₂O)₅]³⁺ + e⁻ ⇌ [Ru(HO₂)(H₂O)₅]²⁺", "what": "Reduction of Ru(IV) with 1 × peroxide, at a net charge of +3, to Ru(III), with no proton", "ligand": {"name": "peroxide", "as_a_neutral_molecule": "H₂O₂", "SMILES_without_its_movable_protons,_and_with_its_donors_numbered": "[O-:1][O-:2]"}, "about": "An equilibrium in water at 25 °C and infinite dilution, of the sort that decides what wet etches, cleans and polishes dissolve and keep in solution. A complex here has one central atom, and is given in its lowest form found, with whatever number of bound waters that has. Ions and ligands are crossed to fill series, so many of these species would really precipitate, polymerise or react further, or form too slowly to be seen, and none of that is considered.", "series": ["Reduction of M(IV) with 1 × peroxide, at a net charge of +3, to M(III), with no proton", "Reduction of Ru(IV) with 1 × L, at a net charge of +3, to Ru(III), with no proton", "Reduction of Ru(IV) with n × peroxide, at a net charge of +3, to Ru(III), with no proton", "Reduction of Ru(IV) with 1 × peroxide, at a net charge of q, to Ru(III), with no proton"], "method": {"solvent": "There are two models of the water, both inside a continuum. The fuller one gives each solute 12 explicit outer waters, beyond any that are bound to its centre. The other has no outer waters. The continuum has no hydrogen bonds, and hydrates small or highly charged ions too weakly, so without outer waters a reaction that neutralises charge is often too favourable by many powers of ten.", "structures": "The learned potential OrbMol-v2, with a cheap continuum and corrections from DFT, searched the number of bound waters, the donors, the protons' places, the shape and the conformation. The lowest forms were then relaxed in B3LYP-D4 by PySCF, in C-PCM water with SMD's radii, with def2-SVP on H to F, def2-TZVP on heavier atoms (less the main groups' f functions), and diffuse functions on N, chalcogens and halogens. They were ranked by their free energy in ωB97M-V, the main method, less 8 kJ/mol for each bound water, which is our estimate of its gain from outer waters. The lowest was given outer waters, as were any close second and any likely form with one or two more bound waters, which may last only among outer ones. The lowest of those was then taken, by that method and the potential's vibrations, or by DFT's own where those were in doubt. It's used in every method. The model with no outer waters uses the form from which that cluster was begun, which needn't be its own lowest. Except under its clusters, a species is described below as it is with no outer waters.", "outer_waters": "The learned potential searched about 250 arrangements of the outer waters on that form, and B3LYP-D4 relaxed the whole of the likeliest cluster in which the solute keeps its protons and ligands. Its vibrations are from one-sided differences of DFT's forces, less the potential's estimate of their anharmonic error. A solute X has the chemical potential of X(H₂O)₁₂, less that of (H₂O)₁₂ at a twelfth of the liquid's concentration. One minimum so stands for the liquid's many arrangements. Bound waters may come off as it relaxes, which leaves more than 12 outer ones, and those further ones are subtracted at water's own chemical potential. The solute's conformation isn't searched again among the waters, so it may keep an inner hydrogen bond that they would really open. A free ligand, or an ion with only water's ligands, usually has the mean of two or three independent searches. Any CCSD(T) value with outer waters is ωB97M-V's, plus what CCSD(T) changes in the reaction without them, in which each proton is for this counted as H₃O⁺ less H₂O. There is none if a species has another form among the waters.", "free_energies": "All methods share the terms for nuclear motion: a rigid rotor with B3LYP-D4's unscaled harmonic vibrations, from differences of its forces, with Grimme's free-rotor entropy for modes under about 100 cm⁻¹. Small imaginary wavenumbers, which waters' nearly free turns often give, count as real. The terms include the spin's multiplicity and the symmetry number, which for a complex and its clusters is that of its donors on the nearest ideal polyhedron, halved if it's chiral and its ligand isn't. A linear complex has the whole molecule's, if that is larger. Other forms, conformers and orbital degeneracy aren't counted. Solutes are at 1 mol/L, and water is the pure liquid.", "energies": "Final energies are single points by PySCF, in the def2-TZVPD basis with density fitting, in SMD's continuum of water at 25 °C, with SMD18's radii for Br and I and at least 2 Å for each metal. Elements past Kr have def2's scalar-relativistic core potentials, and there is no other relativity, no spin–orbit coupling and no counterpoise correction. The second continuum is C-PCM, with 1.2 times the van der Waals radii (1.32 Å for H, and at least 2.4 Å for metals) and no surface tensions. The values in a vacuum are on the same structures. There most ions with two or more negative charges don't bind their last electrons, which only the basis holds in. Open shells are unrestricted. Several fillings of the centre's open shell were tried where its levels lie close.", "water": "With outer waters, a water molecule's chemical potential is the step from (H₂O)₁₂ to (H₂O)₁₃, by the means of about 16 searches of each. Without them, it's that of one molecule in the continuum, at 55.34 mol/L.", "protons": "With outer waters, the proton's chemical potential is calculated, as the step from (H₂O)₁₂ to H⁺(H₂O)₁₂. Without them it isn't calculated: its hydration free energy is −1112.5 kJ/mol, which Tissandier and colleagues derived from measurements (as given by Kelly, Cramer and Truhlar, J. Phys. Chem. B 111, 408).", "electrons": "The electron is at the standard hydrogen electrode, with H₂ gas at 1 bar calculated in the same method.", "properties": "Charges, spins and Wiberg's bond orders are of ωB97M-V's orbitals in SMD, in intrinsic atomic orbitals that are built on the free atoms' Hartree–Fock orbitals. The frontier levels are that calculation's too, where the lowest empty one is often a diffuse state, and the dipole is about the centre of mass.", "tests": "Of 464 species that were searched again with twice the starts, 13 came out over 14 kJ/mol lower with outer waters, which is 2.5 powers of ten in a constant, and 13 as much higher. The largest fall was 25 kJ/mol. Of 925 searches of outer waters on ions that had several, 1 ended over 25 kJ/mol above their middle one, or the lower of two. Such a stray is left out, but wouldn't be noticed in a complex with a ligand, which nearly always has only one. In 189 reactions with no outer waters, ωB97M-V/def2-QZVPPD was 2.9 kJ/mol from the main method on average (4.2% of their free energies' mean size). In 189 reactions with no outer waters, ωB97M-V by Psi4 was 0.9 kJ/mol from the main method on average (1.3% of their free energies' mean size).", "runs": "The runs below include those on rival forms, whose warnings needn't apply to the forms that are used."}, "doubts": ["Some of these results are doubtful; see the notes after them."], "results": [{"model": "with 12 outer waters", "equation": "[Ru(HO₂)(H₂O)₅]³⁺ + e⁻ ⇌ [Ru(HO₂)(H₂O)₅]²⁺", "known_error": "Against 76 potentials that were measured, or follow from measured constants, ωB97M-V's values with 12 outer waters were 0.20 V off on average (34% of their mean size), with a mean error of +0.12. The other methods' average misses were: PBE0-D3(BJ) 0.19, r²SCAN-D4 0.31, CCSD(T) 0.08 (on 12). Between like-charged cases that differ only in the ion or the ligand, the 104 changes were off by 35% of their measured mean size, and 96% of the 83 of 0.2 V or more had the right sign. Within one oxidation state, the 46 changes were off by 14% of their measured mean size, and 100% of the 35 of 0.2 V or more had the right sign. The check of ωB97M-V, whose marks were 0.3 V, 50% and 85%, was passed. For the 11 with this case's charges, the mean error was +0.10, with a standard deviation of 0.11. Too few have this ion or this ligand to give an error for those.", "scatter": "Independent searches of one solute's outer waters scatter by about 6 kJ/mol, which here is a standard deviation of about 0.08 in the value.", "standard potential against the hydrogen electrode, in V": {"ωB97M-V": 1.54, "PBE0-D3(BJ)": 1.3, "r²SCAN-D4": 0.94}, "agreement": "The 3 methods agree in sign, and span 0.60, or 39% of ωB97M-V's value. They share the structures and the model of the water, whose errors aren't in that spread."}, {"model": "with no outer waters", "equation": "[Ru(HO₂)(H₂O)₅]³⁺ + e⁻ ⇌ [Ru(HO₂)(H₂O)₅]²⁺", "known_error": "Against 76 potentials that were measured, or follow from measured constants, ωB97M-V's values with no outer waters were 0.47 V off on average (83% of their mean size), with a mean error of +0.43. The other methods' average misses were: PBE0-D3(BJ) 0.36, r²SCAN-D4 0.27, LC-ωPBE-D3(BJ) 0.44, CCSD(T) 0.29 (on 12). Between like-charged cases that differ only in the ion or the ligand, the 104 changes were off by 29% of their measured mean size, and 99% of the 83 of 0.2 V or more had the right sign. Within one oxidation state, the 46 changes were off by 18% of their measured mean size, and 100% of the 35 of 0.2 V or more had the right sign. The check of ωB97M-V, whose marks were 0.3 V, 50% and 85%, was missed. For the 11 with this case's charges, the mean error was +0.71, with a standard deviation of 0.29. Too few have this ion or this ligand to give an error for those.", "standard potential against the hydrogen electrode, in V": {"ωB97M-V": 2.19, "PBE0-D3(BJ)": 1.84, "r²SCAN-D4": 1.63, "LC-ωPBE-D3(BJ)": 1.91}, "agreement": "The 4 methods agree in sign, and span 0.56, or 26% of ωB97M-V's value. They share the structures and the model of the water, whose errors aren't in that spread.", "in_another_continuum": {"ωB97M-V in C-PCM": 2.81}}], "free_energy's_parts_kJ_per_mol, with H₂ as the reductant": {"ωB97M-V energy in a vacuum": -83.1, "ωB97M-V SMD solvation": 1009.7, "the protons' cited hydration": -1112.5, "B3LYP-D4 nuclear motion, with spin and symmetry": -25.4, "total with no outer waters": -211.3, "ωB97M-V change to the model with outer waters": 62.9, "total with 12 outer waters": -148.4}, "species": [{"species": "[Ru(HO₂)(H₂O)₅]³⁺", "spin": "triplet", "spins_tried": ["triplet", "singlet"], "ωB97M-V_⟨S²⟩": 2.006, "coordination_number": 6, "shape": "octahedral", "opposite_each_other": ["H₂O and H₂O", "H₂O and H₂O", "H₂O and O of HO₂"], "bonds_to_the_centre": [{"donor": "O of HO₂", "B3LYP-D4_lengths_Å": [1.934], "ωB97M-V_bond_orders": [0.62]}, {"donor": "H₂O", "B3LYP-D4_lengths_Å": [2.014, 2.017, 2.02, 2.021, 2.086], "ωB97M-V_bond_orders": [0.43, 0.42, 0.42, 0.42, 0.32]}], "ωB97M-V_charges_e": {"Ru": 1.5, "HO₂": 0.15, "H₂O, on average": 0.27}, "ωB97M-V_spin_on_the_centre": 1.05, "the_ligands'_movable_protons_are_on": {"O": 1}, "most_positive_proton": {"on": "O", "ωB97M-V_charge_e": 0.473, "B3LYP-D4_bond_length_Å": 0.984}, "ωB97M-V_levels_eV": {"highest filled": -11.072, "lowest empty": -2.468}, "ωB97M-V_dipole_D": 5.31, "ωB97M-V_SMD_solvation_energy_kJ_per_mol": -1967.3, "B3LYP-D4_zero_point_energy_kJ_per_mol": 387.4, "symmetry_number": 4, "searched": {"relaxations by the learned potential": 264, "constitutions ranked by DFT": 22, "forms that DFT began to relax": 13}, "other_forms": [{"form": "[Ru(HO₂)(H₂O)₅]³⁺", "spin": "singlet", "shape": "octahedral", "donors": {"O of HO₂": 1, "H₂O": 5}, "the_ligands'_movable_protons_are_on": {"O": 1}, "free_energy_above_it_with_no_outer_waters_kJ_per_mol": {"ωB97M-V": 29.0, "PBE0-D3(BJ)": 23.9, "r²SCAN-D4": 8.1, "LC-ωPBE-D3(BJ)": 42.0}}], "B3LYP-D4_harmonic_wavenumbers_cm⁻¹": "120i 87 148 158 163 189 191 205 213 218 222 248 251 259 280 331 382 420 430 433 442 464 518 527 529 540 564 611 819 838 861 902 930 1005 1452 1597 1606 1606 1624 1644 3596 3662 3666 3670 3677 3697 3744 3747 3752 3752 3770", "B3LYP-D4_atoms_Å": "Ru 0.000 0.000 0.000; O -1.224 1.198 -2.234; O -0.947 -0.001 -1.686; O -1.234 -1.470 0.630; O 1.061 -0.133 1.790; O 1.233 -1.421 -0.739; O 1.292 1.427 -0.593; O -1.238 1.378 0.799; H -1.712 0.973 -3.058; H -2.132 -1.510 0.248; H -1.308 -1.610 1.593; H 0.931 0.600 2.420; H 0.949 -0.958 2.297; H 2.099 -1.527 -0.301; H 1.376 -1.441 -1.705; H 1.024 2.070 -1.277; H 1.791 1.903 0.098; H -0.928 1.876 1.580; H -1.697 2.000 0.203", "its_clusters_with_outer_waters": [{"hydrogen_bonds_given_to_the_outer_waters": 11, "hydrogen_bonds_taken_from_them": 1, "ωB97M-V_charge_on_them_e": 1.05, "B3LYP-D4_bonds_to_the_centre_Å": {"O of HO₂": [1.909], "H₂O": [2.003, 2.009, 2.032, 2.035, 2.113]}, "ωB97M-V_chemical_potential_less_that_with_no_outer_waters_kJ_per_mol": -116.3}], "the_first_cluster's_B3LYP-D4_atoms_Å": "Ru 0.000 0.000 0.000; O -0.240 1.023 -2.606; O -0.469 -0.089 -1.848; O -1.556 -1.259 0.364; O 0.435 0.020 2.068; O 1.158 -1.627 -0.225; O 1.580 1.169 -0.384; O -1.206 1.608 0.297; H -0.603 0.752 -3.523; H -2.474 -0.843 0.254; H -1.486 -1.722 1.239; H 0.182 0.891 2.484; H -0.053 -0.712 2.535; H 1.464 -2.124 0.607; H 1.922 -1.503 -0.872; H 1.403 2.108 -0.707; H 2.321 1.245 0.319; H -1.012 2.088 1.155; H -1.309 2.293 -0.427; O -0.288 2.513 2.589; H 0.488 3.105 2.394; H -0.772 2.897 3.335; O -3.774 0.027 -0.013; H -3.437 0.916 0.193; H -4.497 -0.124 0.616; O 3.001 -0.593 2.979; H 3.100 -0.496 3.939; H 2.073 -0.335 2.784; O 3.009 -5.331 1.503; H 3.123 -5.859 2.310; H 3.898 -5.282 1.117; O 1.884 3.854 1.746; H 1.673 3.967 0.790; H 2.127 4.734 2.074; O 1.823 -2.920 1.921; H 2.295 -3.782 1.796; H 2.427 -2.319 2.407; O 3.006 -1.013 -1.955; H 3.917 -1.298 -1.776; H 2.997 -0.058 -1.768; O -1.470 3.548 -1.486; H -2.116 4.239 -1.267; H -1.696 3.245 -2.380; O 3.467 1.589 1.302; H 3.448 0.905 2.008; H 3.072 2.402 1.686; O 1.210 3.697 -0.945; H 0.268 3.808 -1.215; H 1.746 4.085 -1.653; O -0.711 -2.274 2.700; H -1.099 -2.637 3.510; H 0.146 -2.740 2.541; O -1.160 0.279 -4.904; H -0.542 0.449 -5.634; H -1.978 0.737 -5.156"}, {"species": "[Ru(HO₂)(H₂O)₅]²⁺", "spin": "doublet", "spins_tried": ["doublet"], "ωB97M-V_⟨S²⟩": 0.753, "coordination_number": 6, "shape": "octahedral", "opposite_each_other": ["H₂O and H₂O", "H₂O and H₂O", "H₂O and O of HO₂"], "bonds_to_the_centre": [{"donor": "O of HO₂", "B3LYP-D4_lengths_Å": [1.885], "ωB97M-V_bond_orders": [0.84]}, {"donor": "H₂O", "B3LYP-D4_lengths_Å": [2.062, 2.066, 2.095, 2.112, 2.125], "ωB97M-V_bond_orders": [0.36, 0.36, 0.34, 0.31, 0.28]}], "ωB97M-V_charges_e": {"Ru": 1.35, "HO₂": -0.39, "H₂O, on average": 0.21}, "ωB97M-V_spin_on_the_centre": 0.81, "the_ligands'_movable_protons_are_on": {"O": 1}, "most_positive_proton": {"on": "O", "ωB97M-V_charge_e": 0.451, "B3LYP-D4_bond_length_Å": 0.974}, "ωB97M-V_levels_eV": {"highest filled": -9.704, "lowest empty": -0.93}, "ωB97M-V_dipole_D": 7.72, "ωB97M-V_SMD_solvation_energy_kJ_per_mol": -957.6, "B3LYP-D4_zero_point_energy_kJ_per_mol": 381.4, "symmetry_number": 4, "searched": {"relaxations by the learned potential": 396, "constitutions ranked by DFT": 26, "forms that DFT began to relax": 10}, "B3LYP-D4_harmonic_wavenumbers_cm⁻¹": "38i 105 119 140 143 149 158 163 172 185 190 206 210 216 224 323 348 370 418 425 429 446 471 560 573 612 615 692 723 762 782 815 820 840 1314 1580 1591 1594 1597 1601 3596 3701 3706 3710 3717 3724 3755 3776 3780 3786 3799", "B3LYP-D4_atoms_Å": "Ru 0.000 0.000 0.000; O 0.133 -0.194 -1.870; O -1.085 0.132 -2.590; O 0.071 2.059 -0.083; O 2.110 -0.055 0.078; O -2.088 0.148 -0.085; O -0.092 -2.045 0.278; O -0.023 0.194 2.116; H -1.170 -0.629 -3.194; H -0.675 2.493 -0.535; H 0.886 2.437 -0.458; H 2.518 -0.596 -0.621; H 2.465 -0.401 0.916; H -2.567 -0.573 0.360; H -2.316 0.088 -1.036; H 0.717 -2.533 0.043; H -0.829 -2.497 -0.171; H -0.888 0.105 2.552; H 0.595 -0.369 2.614", "its_clusters_with_outer_waters": [{"hydrogen_bonds_given_to_the_outer_waters": 10, "hydrogen_bonds_taken_from_them": 4, "ωB97M-V_charge_on_them_e": 0.71, "B3LYP-D4_bonds_to_the_centre_Å": {"O of HO₂": [1.926], "H₂O": [2.041, 2.055, 2.106, 2.111, 2.124]}, "ωB97M-V_chemical_potential_less_that_with_no_outer_waters_kJ_per_mol": -60.5}], "the_first_cluster's_B3LYP-D4_atoms_Å": "Ru 0.000 0.000 0.000; O 0.337 0.322 -1.868; O -0.852 0.649 -2.647; O -0.196 2.009 0.388; O 2.086 0.140 0.373; O -2.071 -0.047 -0.382; O 0.126 -2.027 -0.198; O -0.297 -0.365 2.058; H -0.946 -0.134 -3.265; H -0.768 2.497 -0.281; H 0.681 2.481 0.440; H 2.657 -0.370 -0.271; H 2.285 -0.266 1.254; H -2.492 -0.953 -0.311; H -2.084 0.185 -1.337; H 0.985 -2.481 0.019; H -0.330 -2.492 -0.955; H -1.064 -0.989 2.227; H 0.503 -0.773 2.466; O -3.089 -2.488 -0.220; H -2.556 -2.905 -0.940; H -4.021 -2.600 -0.463; O 3.587 -1.396 -1.208; H 4.490 -1.139 -1.450; H 3.067 -1.474 -2.054; O -3.794 2.131 0.164; H -4.675 1.926 -0.186; H -3.303 1.283 0.128; O 2.317 2.903 0.449; H 2.534 1.946 0.466; H 2.634 3.255 1.295; O 1.872 -1.477 -3.258; H 1.402 -2.324 -3.244; H 1.264 -0.847 -2.800; O -1.183 -1.497 -4.203; H -0.434 -1.642 -4.802; H -1.994 -1.461 -4.774; O 2.451 -3.125 0.542; H 2.611 -4.075 0.444; H 3.054 -2.667 -0.092; O 2.171 -1.360 2.616; H 2.772 -1.376 3.376; H 2.363 -2.160 2.074; O -1.751 3.107 -1.441; H -1.593 2.392 -2.086; H -2.601 2.869 -1.004; O -3.417 -1.410 -5.736; H -3.766 -0.510 -5.838; H -4.151 -1.913 -5.347; O -2.350 -2.004 2.416; H -2.111 -2.806 2.905; H -2.618 -2.314 1.522; O -1.259 -3.205 -2.112; H -1.246 -2.648 -2.934; H -1.009 -4.102 -2.380"}], "notes_on_the_results": {"doubts": ["[Ru(HO₂)(H₂O)₅]³⁺: It has an imaginary wavenumber of 120i cm⁻¹, which was counted as real, so it may not be a minimum.", "[Ru(HO₂)(H₂O)₅]³⁺: Its HO₂ has a spin population of 0.8 in ωB97M-V, and so is largely a radical. The centre's oxidation state is only formal.", "[Ru(HO₂)(H₂O)₅]³⁺: In a cluster with outer waters: Its HO₂ has a spin population of 0.7 in ωB97M-V, and so is largely a radical. The centre's oxidation state is only formal."]}, "run_times": ["a search by a learned potential (OrbMol-v2, with a cheap continuum), with single points and forces by B3LYP-D4 in C-PCM water in PySCF, 4 runs (19 to 22 atoms): 260 to 431 s each on 8 vCPUs (AMD EPYC, Intel Xeon).", "relaxation of the likeliest forms by B3LYP-D4 in C-PCM water, in PySCF, 5 runs (19 to 22 atoms): 236 to 1,390 s each on 8 vCPUs (AMD EPYC).", "a search by a learned potential (OrbMol-v2, with a cheap continuum), with single points by B3LYP-D4 in C-PCM water in PySCF, 2 runs (3 to 19 atoms): 18 to 279 s each on 8 vCPUs (AMD EPYC).", "relaxation of the likeliest forms by B3LYP-D4 in C-PCM water, in PySCF (3 atoms): 17 s on 4 vCPUs (AMD EPYC).", "vibrations by B3LYP-D4 in C-PCM water, in PySCF, 2 runs (2 to 3 atoms): 5 to 7 s each on 4 vCPUs (AMD EPYC).", "def2-TZVPD single points in PySCF, in four functionals in SMD water, and in ωB97M-V also in C-PCM and a vacuum, 14 runs (2 to 19 atoms): 5 to 768 s each on 4 vCPUs (AMD EPYC, Intel Xeon).", "vibrations by B3LYP-D4 in C-PCM water, in PySCF, 3 runs (19 atoms): 349 to 406 s each on 16 vCPUs (AMD EPYC).", "a search of outer waters by a learned potential (OrbMol-v2, with a cheap continuum), 2 runs (55 atoms): 1,038 to 1,043 s each on 32 vCPUs (AMD EPYC).", "relaxation with outer waters by B3LYP-D4 in C-PCM water, in PySCF, 2 runs (55 atoms): 1,486 to 1,706 s each on 16 vCPUs (AMD EPYC).", "vibrations with outer waters by B3LYP-D4 in C-PCM water, in PySCF, 6 runs (55 atoms): 2,011 to 2,794 s each on 32 vCPUs (AMD EPYC, Intel Xeon).", "def2-TZVPD single points in PySCF, in three functionals in SMD water, 2 runs (55 atoms): 1,922 to 2,568 s each on 16 vCPUs (AMD EPYC, Intel Xeon).", "relaxation by B3LYP-D4 in C-PCM water, in PySCF (2 atoms): 17 s on 4 vCPUs (AMD EPYC)."]}